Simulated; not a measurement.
{"formula": "Ca12P5N2", "space_group": "C2/m", "property": "orbital make-up of the electronic states", "method": {"name": "r²SCAN+rVV10, with Löwdin's projections of the states", "program": "our DFT code", "known_error": "In our tests on 61 crystals, our DFT code and VASP agreed within 0.05 eV on a centre and 1 point on a share nine times in ten, but another choice of orbitals often changes a share by 10 to 60% of itself, and typically moves a centre by 0.1 eV, or by 0.3 for an early metal's d and 0.7 for a metal's p."}, "notes": ["Our DFT code projects the states on free atoms' orbitals, made orthogonal by Löwdin's method, and our own script averages over energy, so counts and shares are approximate.", "A shell's centre is the mean energy of the middle 80% of its filled states, over all its element's atoms, and its marks are the means around their 10% and 90% points. Its count includes its share of the bonds, so a formally empty shell has one too.", "What a shell has below the lowest energy that is counted, as in the 2s bands of N, O and F, is left out, so its count can be short.", "Energies are from the Fermi level, and states are counted down to −12 eV. A shell may have gaps between its marks, so its centre is a mean and needn't be a level. Weight in a distant band can pull a mark far out, and the centre too.", "Densities of states are of both spins, and are converged to about 5%, except beside narrow peaks and in dips. Those at the Fermi level are averaged over about 0.1 eV, so beside a steep edge they take in its tail.", "The rest of the states lies in shells that aren't named, such as most elements' outer s, or in no orbital, as between the atoms. Most metals' empty p shells aren't projected on, so their neighbours' counts and shares take in part of that weight.", "The empty d shell of Ca is projected on for the shares, and not for the counts.", "The d shell of Ca is wide enough to take in part of the neighbours' states, so its weight at the Fermi level can be too high."], "caution": "The crystal's structure or ground state is in some doubt; see the notes after the results.", "values": {"filled_shells": {"P 3p": {"electrons_per_atom": 4.9, "centre_eV": -2.71, "lower_mark_eV": -3.6, "upper_mark_eV": -2.2}, "N 2p": {"electrons_per_atom": 4.9, "centre_eV": -2.65, "lower_mark_eV": -3.5, "upper_mark_eV": -2.2}}, "states_at_the_fermi_level_per_eV_per_atom": 0.27, "mean_states_per_eV_per_atom_in_ranges_from_the_fermi_level": {"−1.5 to 0 eV": 0.11, "−0.3 to 0 eV": 0.32, "0 to 0.3 eV": 0.24, "0 to 1.5 eV": 0.57}, "shares_at_the_fermi_level_percent": {"Ca 3d": 60, "P 3p": 9, "N 2p": 2, "the rest": 29}, "states_at_the_fermi_level_per_eV_per_atom_of_its_element": {"Ca 3d": 0.26, "P 3p": 0.094, "N 2p": 0.047}}, "structure": {"cell": {"a": 15.703, "b": 7.248, "c": 8.947, "beta": 106.5}, "sites": [["Ca", "4i", 0.0043, 0, 0.3226], ["Ca", "4i", 0.499, 0, 0.315], ["Ca", "8j", 0.1511, 0.2491, 0.0729], ["Ca", "8j", 0.1629, 0.2583, 0.5836], ["P", "2a", 0, 0, 0], ["P", "4i", 0.3089, 0, 0.1511], ["P", "4i", 0.3142, 0, 0.6623], ["N", "4h", 0, 0.2464, 0.5]], "relaxed_in": "r²SCAN+rVV10", "starting_structure": "a calculated one from the Alexandria database"}, "ground_state": {"method": "r²SCAN+rVV10", "program": "our DFT code", "energy_above_hull_meV_per_atom": 79, "magnetic_order": "ferromagnetic", "kind_of_order_is_decided_in_this_method": false}, "notes_on_the_results": {"notes": ["Within 1.5 eV of the Fermi level the density of states, per eV and atom and averaged over about 0.1 eV, is highest (0.90) at +1.25 eV. Unaveraged, it is under 0.002, as in a gap or a very light band, from about −2.07 to −1.17 eV.", "The remaining notes are on the crystal's structure and ground state.", "The magnetic order is undecided, since the lowest states are too close to rank with confidence. DFT often gives a metal weak moments that the real one lacks, so this one's may not be real."]}, "run_times": {"this_property": ["Our DFT code, r²SCAN+rVV10 single point with density of states, 2 runs (19 atoms, 144 k-points, 800-point k-mesh for the density of states, spin-polarised): 2.5 to 3.7 min each on 16 vCPUs (AMD EPYC).", "Of these, the runs added for the analysis of the shells (methods run: r²SCAN+rVV10) used 41 vCPU-minutes.", "Of these, the runs added for the analysis of the Fermi level (methods run: r²SCAN+rVV10) used 59 vCPU-minutes.", "A calculation may also rest on runs that weren't added for it."]}}